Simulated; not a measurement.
{"formula": "WB4", "space_group": "P6_3/mmc", "property": "the elastic constants, and the bulk, shear and Young's moduli", "method": {"name": "small strains, starting from the crystal as relaxed in LAK", "program": "VASP 6.6.1", "run_in": "LAK", "as_run": ["VASP strained the relaxed crystal, in LAK."], "in_general": "The cell is strained slightly along each independent direction, its atoms are relaxed, and the elastic constants are read from the stresses, in the ground state's own method and magnetic order. The moduli are Hill's means for a dense polycrystal at 0 K. They say how a perfect crystal gives at first, and nothing of when it yields or breaks. Our DFT code, VASP or ABINIT gives the forces and stresses, and our own scripts fit the constants to them. Outside our DFT code they also relax the atoms, and they correct VASP's stress for its cutoff.", "caveats": ["Two compounds called WB₄ have this group. This is the stoichiometric one, made under high pressure, and a model of the usual one, which is about WB₄.₂, is calculated apart."]}, "notes": ["VASP strained the relaxed crystal, in LAK."], "structure": {"cell": {"a": 2.964, "c": 10.996}, "sites": [["W", "2c", "1/3", "2/3", 0.25], ["B", "4f", "1/3", "2/3", 0.0462], ["B", "4f", "1/3", "2/3", 0.6106]], "relaxed_in": "LAK", "starting_structure": "a calculated one from the Open Quantum Materials Database"}, "values": {"bulk_modulus_in_GPa": 300, "shear_modulus_in_GPa": 223, "Young's_modulus_in_GPa": 536}, "notes_on_the_results": {"notes": ["Elastic constants in GPa (atoms relaxed under strains of about 2%, x along a and y in the plane of a and b): C₁₁ = 586, C₁₂ = 106, C₁₃ = 93.8, C₃₃ = 1012, C₄₄ = 156.", "A polycrystal, by Hill's mean: bulk modulus 300 GPa, shear modulus 223 GPa, Young's modulus 536 GPa, Poisson's ratio 0.20."]}, "run_times": {"this_calculation": ["The learned potential PET-OMat, finite-difference Hessian to precondition DFT's relaxation, 4 runs (10 atoms): 8 s each on 4 vCPUs (AMD EPYC), summing to 32 s.", "VASP, LAK relaxation in a fixed cell for the elastic constants, 2 runs (10 atoms, 2,166 k-points, 3 steps): 2.8 to 2.9 min each on 16 vCPUs (AMD EPYC).", "VASP, LAK relaxation in a fixed cell for the elastic constants, 2 runs (10 atoms, 2,166 k-points, 5 steps): 9.8 to 12 min each on 32 vCPUs (AMD EPYC).", "Together these used 13 vCPU-hours."]}}